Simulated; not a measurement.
{"reaction": "[Fe(H₃SiO₄)(H₂O)₅]²⁺ + e⁻ ⇌ [Fe(H₃SiO₄)(H₂O)₅]⁺", "what": "Reduction of Fe(III) with 1 × silicate, at a net charge of +2, to Fe(II), with no proton", "ligand": {"name": "silicate", "as_a_neutral_molecule": "H₄SiO₄", "SMILES_without_its_movable_protons,_and_with_its_donors_numbered": "[O-:1][Si]([O-:2])([O-:3])[O-:4]"}, "about": "An equilibrium in water at 25 °C and infinite dilution, of the sort that decides what wet etches, cleans and polishes dissolve and keep in solution. A complex here has one central atom, and is given in its lowest form found, with whatever number of bound waters that has. Ions and ligands are crossed to fill series, so many of these species would really precipitate, polymerise or react further, or form too slowly to be seen, and none of that is considered.", "series": ["Reduction of M(III) with 1 × silicate, at a net charge of +2, to M(II), with no proton", "Reduction of Fe(III) with 1 × L, at a net charge of +2, to Fe(II), with no proton", "Reduction of Fe(III) with n × silicate, at a net charge of +3 − n, to Fe(II), with no proton", "Reduction of Fe(III) with 1 × silicate, at a net charge of q, to Fe(II), with no proton"], "method": {"solvent": "There are two models of the water, both inside a continuum. The fuller one gives each solute 12 explicit outer waters, beyond any that are bound to its centre. The other has no outer waters. The continuum has no hydrogen bonds, and hydrates small or highly charged ions too weakly, so without outer waters a reaction that neutralises charge is often too favourable by many powers of ten.", "structures": "The learned potential OrbMol-v2, with a cheap continuum and corrections from DFT, searched the number of bound waters, the donors, the protons' places, the shape and the conformation. The lowest forms were then relaxed in B3LYP-D4 by PySCF, in C-PCM water with SMD's radii, with def2-SVP on H to F, def2-TZVP on heavier atoms (less the main groups' f functions), and diffuse functions on N, chalcogens and halogens. They were ranked by their free energy in ωB97M-V, the main method, less 8 kJ/mol for each bound water, which is our estimate of its gain from outer waters. The lowest was given outer waters, as were any close second and any likely form with one or two more bound waters, which may last only among outer ones. The lowest of those was then taken, by that method and the potential's vibrations, or by DFT's own where those were in doubt. It's used in every method. The model with no outer waters uses the form from which that cluster was begun, which needn't be its own lowest. Except under its clusters, a species is described below as it is with no outer waters.", "outer_waters": "The learned potential searched about 250 arrangements of the outer waters on that form, and B3LYP-D4 relaxed the whole of the likeliest cluster in which the solute keeps its protons and ligands. Its vibrations are from one-sided differences of DFT's forces, less the potential's estimate of their anharmonic error. A solute X has the chemical potential of X(H₂O)₁₂, less that of (H₂O)₁₂ at a twelfth of the liquid's concentration. One minimum so stands for the liquid's many arrangements. Bound waters may come off as it relaxes, which leaves more than 12 outer ones, and those further ones are subtracted at water's own chemical potential. The solute's conformation isn't searched again among the waters, so it may keep an inner hydrogen bond that they would really open. A free ligand, or an ion with only water's ligands, usually has the mean of two or three independent searches. Any CCSD(T) value with outer waters is ωB97M-V's, plus what CCSD(T) changes in the reaction without them, in which each proton is for this counted as H₃O⁺ less H₂O. There is none if a species has another form among the waters.", "free_energies": "All methods share the terms for nuclear motion: a rigid rotor with B3LYP-D4's unscaled harmonic vibrations, from differences of its forces, with Grimme's free-rotor entropy for modes under about 100 cm⁻¹. Small imaginary wavenumbers, which waters' nearly free turns often give, count as real. The terms include the spin's multiplicity and the symmetry number, which for a complex and its clusters is that of its donors on the nearest ideal polyhedron, halved if it's chiral and its ligand isn't. A linear complex has the whole molecule's, if that is larger. Other forms, conformers and orbital degeneracy aren't counted. Solutes are at 1 mol/L, and water is the pure liquid.", "stand_ins": "So it searched again, with a closed-shell element standing in for the centre, for the forms of [Fe(H₃SiO₄)(H₂O)₅]²⁺. DFT relaxed both results with the real element, and the second was taken if it was clearly lower or a new form.", "energies": "Final energies are single points by PySCF, in the def2-TZVPD basis with density fitting, in SMD's continuum of water at 25 °C, with SMD18's radii for Br and I and at least 2 Å for each metal. Elements past Kr have def2's scalar-relativistic core potentials, and there is no other relativity, no spin–orbit coupling and no counterpoise correction. The second continuum is C-PCM, with 1.2 times the van der Waals radii (1.32 Å for H, and at least 2.4 Å for metals) and no surface tensions. The values in a vacuum are on the same structures. There most ions with two or more negative charges don't bind their last electrons, which only the basis holds in. Open shells are unrestricted. Several fillings of the centre's open shell were tried where its levels lie close.", "water": "With outer waters, a water molecule's chemical potential is the step from (H₂O)₁₂ to (H₂O)₁₃, by the means of about 16 searches of each. Without them, it's that of one molecule in the continuum, at 55.34 mol/L.", "protons": "With outer waters, the proton's chemical potential is calculated, as the step from (H₂O)₁₂ to H⁺(H₂O)₁₂. Without them it isn't calculated: its hydration free energy is −1112.5 kJ/mol, which Tissandier and colleagues derived from measurements (as given by Kelly, Cramer and Truhlar, J. Phys. Chem. B 111, 408).", "electrons": "The electron is at the standard hydrogen electrode, with H₂ gas at 1 bar calculated in the same method.", "properties": "Charges, spins and Wiberg's bond orders are of ωB97M-V's orbitals in SMD, in intrinsic atomic orbitals that are built on the free atoms' Hartree–Fock orbitals. The frontier levels are that calculation's too, where the lowest empty one is often a diffuse state, and the dipole is about the centre of mass.", "tests": "Of 464 species that were searched again with twice the starts, 13 came out over 14 kJ/mol lower with outer waters, which is 2.5 powers of ten in a constant, and 13 as much higher. The largest fall was 25 kJ/mol. Of 925 searches of outer waters on ions that had several, 1 ended over 25 kJ/mol above their middle one, or the lower of two. Such a stray is left out, but wouldn't be noticed in a complex with a ligand, which nearly always has only one. In 189 reactions with no outer waters, ωB97M-V/def2-QZVPPD was 2.9 kJ/mol from the main method on average (4.2% of their free energies' mean size). In 189 reactions with no outer waters, ωB97M-V by Psi4 was 0.9 kJ/mol from the main method on average (1.3% of their free energies' mean size).", "runs": "The runs below include those on rival forms, whose warnings needn't apply to the forms that are used."}, "results": [{"model": "with 12 outer waters", "equation": "[Fe(H₃SiO₄)(H₂O)₅]²⁺ + e⁻ ⇌ [Fe(H₃SiO₄)(H₂O)₅]⁺", "known_error": "Against 76 potentials that were measured, or follow from measured constants, ωB97M-V's values with 12 outer waters were 0.20 V off on average (34% of their mean size), with a mean error of +0.12. The other methods' average misses were: PBE0-D3(BJ) 0.19, r²SCAN-D4 0.31, CCSD(T) 0.08 (on 12). Between like-charged cases that differ only in the ion or the ligand, the 104 changes were off by 35% of their measured mean size, and 96% of the 83 of 0.2 V or more had the right sign. Within one oxidation state, the 46 changes were off by 14% of their measured mean size, and 100% of the 35 of 0.2 V or more had the right sign. The check of ωB97M-V, whose marks were 0.3 V, 50% and 85%, was passed. For the 13 with this case's charges, the mean error was +0.08, with a standard deviation of 0.17. For the 5 with this ion, the mean error was +0.23, with a standard deviation of 0.18. Too few have this ligand to give an error for those.", "scatter": "Independent searches of one solute's outer waters scatter by about 6 kJ/mol, which here is a standard deviation of about 0.08 in the value.", "standard potential against the hydrogen electrode, in V": {"ωB97M-V": 0.72, "PBE0-D3(BJ)": 0.59, "r²SCAN-D4": 0.07}, "agreement": "The 3 methods agree in sign, and span 0.65, or 90% of ωB97M-V's value. They share the structures and the model of the water, whose errors aren't in that spread."}, {"model": "with no outer waters", "equation": "[Fe(H₃SiO₄)(H₂O)₅]²⁺ + e⁻ ⇌ [Fe(H₃SiO₄)(H₂O)₅]⁺", "known_error": "Against 76 potentials that were measured, or follow from measured constants, ωB97M-V's values with no outer waters were 0.47 V off on average (83% of their mean size), with a mean error of +0.43. The other methods' average misses were: PBE0-D3(BJ) 0.36, r²SCAN-D4 0.27, LC-ωPBE-D3(BJ) 0.44, CCSD(T) 0.29 (on 12). Between like-charged cases that differ only in the ion or the ligand, the 104 changes were off by 29% of their measured mean size, and 99% of the 83 of 0.2 V or more had the right sign. Within one oxidation state, the 46 changes were off by 18% of their measured mean size, and 100% of the 35 of 0.2 V or more had the right sign. The check of ωB97M-V, whose marks were 0.3 V, 50% and 85%, was missed. For the 13 with this case's charges, the mean error was +0.54, with a standard deviation of 0.17. For the 5 with this ion, the mean error was +0.36, with a standard deviation of 0.45. Too few have this ligand to give an error for those.", "standard potential against the hydrogen electrode, in V": {"ωB97M-V": 1.23, "PBE0-D3(BJ)": 0.91, "r²SCAN-D4": 0.43, "LC-ωPBE-D3(BJ)": 1.18}, "agreement": "The 4 methods agree in sign, and span 0.80, or 65% of ωB97M-V's value. They share the structures and the model of the water, whose errors aren't in that spread.", "in_another_continuum": {"ωB97M-V in C-PCM": 1.48}}], "free_energy's_parts_kJ_per_mol, with H₂ as the reductant": {"ωB97M-V energy in a vacuum": 497.5, "ωB97M-V SMD solvation": 524.3, "the protons' cited hydration": -1112.5, "B3LYP-D4 nuclear motion, with spin and symmetry": -27.7, "total with no outer waters": -118.4, "ωB97M-V change to the model with outer waters": 48.6, "total with 12 outer waters": -69.8}, "species": [{"species": "[Fe(H₃SiO₄)(H₂O)₅]²⁺", "spin": "sextet", "spins_tried": ["sextet"], "ωB97M-V_⟨S²⟩": 8.756, "coordination_number": 6, "shape": "octahedral", "opposite_each_other": ["H₂O and H₂O", "H₂O and H₂O", "H₂O and O of H₃SiO₄"], "bonds_to_the_centre": [{"donor": "O of H₃SiO₄", "B3LYP-D4_lengths_Å": [1.843], "ωB97M-V_bond_orders": [0.6]}, {"donor": "H₂O", "B3LYP-D4_lengths_Å": [2.076, 2.085, 2.087, 2.1, 2.107], "ωB97M-V_bond_orders": [0.23, 0.22, 0.23, 0.23, 0.2]}], "ωB97M-V_charges_e": {"Fe": 1.95, "H₃SiO₄": -0.51, "H₂O, on average": 0.11}, "ωB97M-V_spin_on_the_centre": 4.34, "the_ligands'_movable_protons_are_on": {"O": 3}, "most_positive_proton": {"on": "O", "ωB97M-V_charge_e": 0.451, "B3LYP-D4_bond_length_Å": 0.973}, "ωB97M-V_levels_eV": {"highest filled": -11.464, "lowest empty": -1.801}, "ωB97M-V_dipole_D": 14.96, "ωB97M-V_SMD_solvation_energy_kJ_per_mol": -904.0, "B3LYP-D4_zero_point_energy_kJ_per_mol": 451.2, "symmetry_number": 4, "searched": {"relaxations by the learned potential": 880, "constitutions ranked by DFT": 58, "forms that DFT began to relax": 14}, "B3LYP-D4_harmonic_wavenumbers_cm⁻¹": "96i 44 77 89 93 108 124 138 144 157 162 167 173 190 204 209 225 246 265 271 297 309 320 334 343 357 368 374 391 401 407 411 430 536 566 570 622 625 646 761 780 790 826 830 868 904 939 983 1568 1570 1576 1578 1581 3418 3439 3722 3724 3728 3772 3778 3797 3800 3800 3803 3804 3810", "B3LYP-D4_atoms_Å": "Fe 0.000 0.000 0.000; O -0.263 -0.728 -3.508; Si 1.210 -0.926 -2.794; O 0.862 -1.077 -1.222; O 2.134 0.429 -2.883; O 2.060 -2.151 -3.442; O -1.070 1.340 1.225; O -1.153 -1.514 0.830; O 1.171 1.622 -0.594; O 1.287 -0.278 1.616; O -1.495 0.499 -1.388; H -1.559 2.060 0.791; H 1.627 -3.001 -3.616; H -1.328 0.082 -2.269; H 1.631 1.477 -1.456; H -1.353 -2.275 0.258; H 0.896 -0.591 2.450; H -2.410 0.290 -1.137; H 0.754 2.499 -0.625; H 2.458 0.780 -3.726; H -0.577 1.745 1.959; H -1.984 -1.265 1.270; H -0.347 -0.556 -4.459; H 1.870 0.467 1.845", "its_clusters_with_outer_waters": [{"hydrogen_bonds_given_to_the_outer_waters": 12, "hydrogen_bonds_taken_from_them": 4, "ωB97M-V_charge_on_them_e": 0.79, "B3LYP-D4_bonds_to_the_centre_Å": {"O of H₃SiO₄": [1.831], "H₂O": [2.06, 2.086, 2.1, 2.114, 2.122]}, "ωB97M-V_chemical_potential_less_that_with_no_outer_waters_kJ_per_mol": -57.8}], "the_first_cluster's_B3LYP-D4_atoms_Å": "Fe 0.000 0.000 0.000; O 0.265 -0.692 -3.547; Si 1.585 -1.107 -2.663; O 1.205 -0.790 -1.130; O 2.921 -0.284 -3.121; O 1.942 -2.705 -2.836; O -1.450 0.877 1.240; O -1.067 -1.809 0.243; O 0.977 1.811 -0.098; O 1.135 -0.468 1.731; O -1.190 0.565 -1.617; H -1.894 1.695 0.863; H 1.226 -3.276 -2.467; H -0.886 0.139 -2.454; H 1.927 1.729 -0.376; H -0.845 -2.520 -0.417; H 0.874 -1.343 2.120; H -2.184 0.573 -1.590; H 0.917 2.473 0.649; H 3.249 0.352 -2.439; H -1.088 1.119 2.129; H -2.047 -1.715 0.326; H 0.290 -0.689 -4.541; H 2.099 -0.562 1.475; O 3.574 -3.152 -0.441; H 2.899 -3.692 0.031; H 3.187 -3.030 -1.331; O -0.111 -3.804 -1.335; H 0.431 -4.219 -0.617; H -0.720 -4.494 -1.639; O 1.503 -4.570 0.738; H 1.607 -5.486 1.038; H 1.078 -4.081 1.484; O 0.795 3.535 1.924; H 0.494 2.909 2.622; H 0.056 4.150 1.798; O -2.790 2.881 0.150; H -2.233 3.436 -0.418; H -3.286 2.301 -0.470; O 0.398 -0.711 -6.221; H -0.274 -1.275 -6.636; H 0.265 0.164 -6.621; O 0.193 -2.884 2.455; H -0.524 -2.661 1.821; H -0.235 -3.086 3.301; O -3.841 0.754 -1.307; H -4.497 0.595 -2.002; H -3.991 0.077 -0.606; O 3.503 1.271 -0.919; H 3.698 0.562 -0.254; H 4.224 1.915 -0.850; O 0.025 1.388 3.450; H -0.129 1.175 4.383; H 0.616 0.690 3.091; O 3.646 -0.786 0.869; H 4.360 -0.839 1.522; H 3.651 -1.659 0.383; O -3.552 -0.924 0.817; H -4.156 -1.280 1.487; H -2.998 -0.253 1.269"}, {"species": "[Fe(H₃SiO₄)(H₂O)₅]⁺", "spin": "quintet", "spins_tried": ["quintet"], "ωB97M-V_⟨S²⟩": 6.006, "coordination_number": 6, "shape": "octahedral", "opposite_each_other": ["H₂O and H₂O", "H₂O and H₂O", "H₂O and O of H₃SiO₄"], "bonds_to_the_centre": [{"donor": "O of H₃SiO₄", "B3LYP-D4_lengths_Å": [1.969], "ωB97M-V_bond_orders": [0.3]}, {"donor": "H₂O", "B3LYP-D4_lengths_Å": [2.181, 2.184, 2.195, 2.241, 2.26], "ωB97M-V_bond_orders": [0.15, 0.15, 0.14, 0.13, 0.12]}], "ωB97M-V_charges_e": {"Fe": 1.42, "H₃SiO₄": -0.72, "H₂O, on average": 0.06}, "ωB97M-V_spin_on_the_centre": 3.78, "the_ligands'_movable_protons_are_on": {"O": 3}, "most_positive_proton": {"on": "O", "ωB97M-V_charge_e": 0.432, "B3LYP-D4_bond_length_Å": 0.971}, "ωB97M-V_levels_eV": {"highest filled": -8.456, "lowest empty": 0.374}, "ωB97M-V_dipole_D": 14.45, "ωB97M-V_SMD_solvation_energy_kJ_per_mol": -379.7, "B3LYP-D4_zero_point_energy_kJ_per_mol": 444.5, "symmetry_number": 4, "searched": {"relaxations by the learned potential": 660, "constitutions ranked by DFT": 51, "forms that DFT began to relax": 14}, "other_forms": [{"form": "[Fe(H₃SiO₄)(H₂O)₄]⁺", "spin": "quintet", "shape": "trigonal bipyramidal", "donors": {"O of H₃SiO₄": 1, "H₂O": 4}, "the_ligands'_movable_protons_are_on": {"O": 3}, "free_energy_above_it_with_no_outer_waters_kJ_per_mol": {"ωB97M-V": 4.9, "PBE0-D3(BJ)": 0.8, "r²SCAN-D4": 5.0, "LC-ωPBE-D3(BJ)": -1.6}}], "B3LYP-D4_harmonic_wavenumbers_cm⁻¹": "55i 33 69 70 82 91 109 119 121 122 130 138 144 176 186 196 210 221 235 258 272 280 280 306 310 323 327 329 330 360 375 381 388 467 486 499 505 512 531 737 753 785 802 821 848 876 906 1047 1569 1578 1583 1596 1601 3475 3517 3752 3758 3760 3803 3805 3806 3808 3811 3828 3834 3835", "B3LYP-D4_atoms_Å": "Fe 0.000 0.000 0.000; O -1.209 -0.157 -1.546; Si -2.455 0.747 -1.916; O -1.917 2.320 -2.005; O -3.261 0.362 -3.298; O -3.582 0.607 -0.707; O -0.021 -2.096 0.603; O -1.752 0.351 1.385; O 0.245 2.208 -0.290; O 1.192 0.374 1.792; O 1.838 -0.393 -1.133; H -2.559 0.472 0.836; H -0.470 2.479 -0.911; H 2.482 0.331 -1.185; H -0.458 -2.316 1.441; H 1.707 1.198 1.778; H -2.802 0.481 -4.144; H -4.391 1.138 -0.737; H -2.547 3.033 -2.188; H -1.673 1.167 1.904; H 0.821 -2.578 0.615; H 2.354 -1.176 -0.881; H 1.073 2.449 -0.733; H 1.825 -0.323 2.029", "its_clusters_with_outer_waters": [{"hydrogen_bonds_given_to_the_outer_waters": 11, "hydrogen_bonds_taken_from_them": 6, "ωB97M-V_charge_on_them_e": 0.31, "B3LYP-D4_bonds_to_the_centre_Å": {"O of H₃SiO₄": [1.984], "H₂O": [2.146, 2.182, 2.215, 2.264, 2.324]}, "ωB97M-V_chemical_potential_less_that_with_no_outer_waters_kJ_per_mol": -16.3}], "the_first_cluster's_B3LYP-D4_atoms_Å": "Fe 0.000 0.000 0.000; O -1.521 -0.749 -1.031; Si -3.057 -0.321 -1.004; O -3.157 1.321 -1.187; O -3.933 -1.052 -2.199; O -3.720 -0.748 0.443; O 1.093 -1.783 0.482; O -1.332 -0.153 1.898; O -0.770 2.112 -0.264; O 1.422 1.028 1.298; O 1.277 0.090 -1.808; H -2.259 -0.338 1.632; H -1.683 2.000 -0.629; H 2.016 0.722 -1.646; H 0.813 -2.328 1.241; H 0.917 1.681 1.829; H -3.503 -0.968 -3.089; H -4.664 -0.507 0.610; H -3.999 1.780 -0.922; H -1.329 0.737 2.307; H 1.366 -2.350 -0.270; H 1.667 -0.797 -1.981; H -0.268 2.637 -0.938; H 1.857 0.431 1.968; O -0.839 -2.647 -2.753; H -1.327 -3.456 -2.536; H -1.107 -1.977 -2.056; O -6.665 -1.195 -1.924; H -6.935 -2.126 -1.920; H -5.695 -1.209 -2.111; O -6.351 -0.006 0.492; H -7.016 -0.211 1.167; H -6.623 -0.486 -0.333; O -0.660 2.512 2.393; H -0.821 2.643 1.427; H -0.845 3.357 2.828; O -5.488 2.440 -0.423; H -5.909 1.652 -0.003; H -5.379 3.084 0.293; O -2.274 -0.838 -4.385; H -1.756 -1.591 -4.027; H -1.685 -0.069 -4.216; O -0.291 1.165 -3.805; H 0.224 1.146 -4.626; H 0.263 0.680 -3.147; O 1.754 -2.603 -2.029; H 2.369 -3.182 -2.504; H 0.850 -2.768 -2.403; O 0.147 -2.154 3.049; H -0.513 -1.474 2.774; H -0.277 -2.691 3.734; O 0.678 3.378 -2.192; H 0.395 2.738 -2.879; H 1.530 3.029 -1.855; O 2.824 2.113 -0.853; H 3.785 2.210 -0.772; H 2.494 1.833 0.032; O 2.396 -0.568 3.235; H 3.174 -1.089 2.981; H 1.653 -1.216 3.270"}], "run_times": ["a search by a learned potential (OrbMol-v2, with a cheap continuum), with single points by B3LYP-D4 in C-PCM water in PySCF, 2 runs (27 atoms): 350 to 581 s each on 16 vCPUs (AMD EPYC).", "relaxation of the likeliest forms by B3LYP-D4 in C-PCM water, in PySCF, 6 runs (24 to 27 atoms): 157 to 2,935 s each on 16 vCPUs (AMD EPYC, Intel Xeon).", "a search by a learned potential (OrbMol-v2, with a cheap continuum), with single points and forces by B3LYP-D4 in C-PCM water in PySCF, 4 runs (27 atoms): 729 to 1,186 s each on 16 vCPUs (AMD EPYC, Intel Xeon).", "a search by a learned potential (OrbMol-v2, with a cheap continuum and a closed-shell stand-in for the centre), with single points and forces by B3LYP-D4 in C-PCM water in PySCF (27 atoms): 468 s on 16 vCPUs (AMD EPYC).", "a search by a learned potential (OrbMol-v2, with a cheap continuum), with single points by B3LYP-D4 in C-PCM water in PySCF (3 atoms): 18 s on 8 vCPUs (AMD EPYC).", "relaxation of the likeliest forms by B3LYP-D4 in C-PCM water, in PySCF (3 atoms): 17 s on 4 vCPUs (AMD EPYC).", "vibrations by B3LYP-D4 in C-PCM water, in PySCF, 2 runs (2 to 3 atoms): 5 to 7 s each on 4 vCPUs (AMD EPYC).", "def2-TZVPD single points in PySCF, in four functionals in SMD water, and in ωB97M-V also in C-PCM and a vacuum, 13 runs (2 to 24 atoms): 5 to 1,367 s each on 4 vCPUs (AMD EPYC).", "def2-TZVPD single points in PySCF, in four functionals in SMD water, and in ωB97M-V also in C-PCM and a vacuum (27 atoms): 994 s on 8 vCPUs (AMD EPYC).", "vibrations by B3LYP-D4 in C-PCM water, in PySCF, 3 runs (21 to 24 atoms): 657 to 1,207 s each on 16 vCPUs (AMD EPYC, Intel Xeon).", "a search of outer waters by a learned potential (OrbMol-v2, with a cheap continuum), 2 runs (60 atoms): 1,351 to 1,541 s each on 32 vCPUs (AMD EPYC).", "relaxation with outer waters by B3LYP-D4 in C-PCM water, in PySCF, 2 runs (60 atoms): 1,110 to 1,945 s each on 32 vCPUs (AMD EPYC).", "vibrations with outer waters by B3LYP-D4 in C-PCM water, in PySCF, 10 runs (60 atoms): 1,878 to 2,750 s each on 32 vCPUs (AMD EPYC, Intel Xeon).", "def2-TZVPD single points in PySCF, in three functionals in SMD water, 2 runs (60 atoms): 1,286 to 1,454 s each on 32 vCPUs (AMD EPYC).", "relaxation by B3LYP-D4 in C-PCM water, in PySCF (2 atoms): 17 s on 4 vCPUs (AMD EPYC)."]}